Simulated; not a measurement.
{"step": "CH3OH* → CH3O* + H*", "covered_by": "CO*, 6 in the cell, or 5.9 a nm²", "face": "Ru(0001)", "about": "Part of a network of reactions for the thermal atomic layer deposition of Ru on itself. The slab was cut from the crystal at rev-vdW-DF2's lattice (a = 2.711, c = 4.276 Å), and is 6.4 Å thick, with its lowest 50% of atoms held. In rev-vdW-DF2's tests of this slab with Cl, CO and an adatom, a finer k-mesh than the energies' moved an energy of adsorption by up to 0.01 eV (0.5%), a wider cell (where the site was the same) by 0.01 eV (0.6%), and more held layers by 0.07 eV (3.3%), where the percentages are of those energies' mean size.", "method": "Plane-wave PAW DFT in our DFT code. rev-vdW-DF2 made the structures and vibrations, from starts that learned potentials proposed, and r²SCAN+rVV10, optB88-vdW and RPBE are single points on those structures. optB88-vdW is close kin to rev-vdW-DF2, so their agreement shows little. RPBE has no dispersion, so it binds large fragments too weakly, to the slab and to each other. A star marks what is adsorbed. Energies are electronic, with no zero-point energy unless they say so. PET-MAD ran with D3 dispersion. The slab is Ru64, with its lowest 32 atoms held, in a cell of 1.02 nm² by 22.5 Å, with a dipole correction. Its k-mesh is 2×2 shifted for structures and 3×3 shifted for energies, which are extrapolated from a Gaussian smearing of 0.2 eV. Each energy had a search for lower electronic states. rev-vdW-DF2's also tested for a magnet, and the other methods have spin only where it found one. In a bond or a structure the slab's atoms are marked (s) and the layer's (l), and z is from the slab's highest atom under the layer alone. Atoms count as bonded within 1.22 times the sum of their covalent radii plus 0.1 Å, and hollows of different stacking aren't told apart. Wavenumbers are with the slab held still, so by the reduced mass the stretch of a bond to one of its atoms is too low, by up to about half where that atom is much the lighter. The layer is held still too, so the stretch of a heavy atom's bond to one of its light atoms can be several times too low. The layer's copies are spectators, and whatever the equation names is added to them. Every structure has that same count, which stay whole on the slab but are arranged anew, and its energy is taken against the layer alone, as its own search arranged it, which needn't be the lowest way. What is added can squeeze the spectators into the rest of a small cell, which can cost more than on a wide face at this coverage. Only a metal atom that is added, bare or in a complex, may bond to spectators, and not if one of its ligands is their like. Any other bond to one counts as another species, and so as another step. Whether such a layer would form, or last at a process's temperature, isn't tested here. Each reactant and product is at its lowest found, in a cell of its own with the whole layer.", "the_layer_alone_in_rev-vdW-DF2": {"copies_by_their_bonds": {"C to 1 Ru": 6}}, "search": "The learned potential PET-MAD began 18 scans and 40 guesses with the bonds half made, tried tops in 64 further arrangements of the spectators, and refined the lowest. DFT tried 3 of its lowest paths, and a lower one may exist. Moves between sites, of the spectators too, are taken to be faster than the step.", "known_errors": ["Against 15 barriers of small molecules on Ru, Rh, Ir and NiAl, derived from measurements (three are those of functionals that match molecular beams, one of them RPBE), the mean absolute error was 0.41 eV (46% of the mean size) in rev-vdW-DF2, 0.50 (55%) in r²SCAN+rVV10, 0.35 (39%) in optB88-vdW and 0.16 (18%) in RPBE. On average rev-vdW-DF2 put the 7 from the gas 0.56 eV (77%) too low, the 5 splittings on the surface 0.29 eV (31%) too low and the 3 recombinations 0.28 eV (22%) too high. In rev-vdW-DF2, 29 differences between them of over 0.2 eV (0.87 on average) were 58% off, and 86% had the right sign. So rev-vdW-DF2 missed our pass mark (0.2 eV and 25%, with differences under 50% off and 85% right in sign). RPBE met it. Trends between faces are barely tested. No measured case had a halogen, a precursor or a large ligand, or was on Mo or a silicide.", "That check is of clean faces. Among spectators only two values were checked, water's binding among O on Ru and CO's barrier to burning among O on Rh (with 0.44 of a layer, against the measured 0.5), and the mean absolute error was 0.18 eV (20% of the mean size) in rev-vdW-DF2, 0.33 (37%) in r²SCAN+rVV10, 0.18 (21%) in optB88-vdW and 0.27 (30%) in RPBE. These are too few for a pass.", "A lower arrangement may exist. A fragment that is no step's reactant has seldom had such a start.", "Of 161 random states and tops on covered faces, a search twice as long from another seed found one lower by over 0.1 eV for 29 (18%), by 1.12 eV at most, and only a higher one for 25. It found one for 1 of the 2 that had none.", "In 14 random cases with no spin in the narrower cells, VASP's r²SCAN+rVV10 gave the saddles' heights over their two ends within 0.008 eV of this program's on average (1.0% of their mean size), and 0.04 eV at worst."], "outcome": "The top is a saddle that was converged on DFT's forces, with a negative curvature along its mode. DFT relaxations from its two sides gave the structures before and after it. Those could stop at 0.05 eV/Å, so either may be a shelf and no true minimum.", "top_above_the_reactants_eV": {"covered": {"rev-vdW-DF2": 0.98, "r²SCAN+rVV10": 1.04, "optB88-vdW": 1.04, "RPBE": 1.09, "range": "0.11 eV, 11% of their mean size (0.06 eV without RPBE)"}, "clean": {"rev-vdW-DF2": 0.74, "r²SCAN+rVV10": 0.8, "optB88-vdW": 0.78, "RPBE": 0.84}}, "top_above_the_free_molecule_eV": {"covered": {"rev-vdW-DF2": -0.08, "r²SCAN+rVV10": -0.17, "optB88-vdW": -0.03, "RPBE": 1.03, "range": "1.20 eV, 366% of their mean size (0.14 eV without RPBE)", "signs": "differ, but only by RPBE's"}, "clean": {"rev-vdW-DF2": -0.02, "r²SCAN+rVV10": -0.11, "optB88-vdW": 0.0, "RPBE": 0.72}}, "top_above_the_products_eV": {"covered": {"rev-vdW-DF2": 1.51, "r²SCAN+rVV10": 1.57, "optB88-vdW": 1.45, "RPBE": 1.29, "range": "0.28 eV, 19% of their mean size (0.12 eV without RPBE)"}, "clean": {"rev-vdW-DF2": 1.43, "r²SCAN+rVV10": 1.57, "optB88-vdW": 1.43, "RPBE": 1.3}}, "reaction_energy_eV": {"covered": {"rev-vdW-DF2": -0.52, "r²SCAN+rVV10": -0.53, "optB88-vdW": -0.41, "RPBE": -0.2, "range": "0.33 eV, 80% of their mean size (0.12 eV without RPBE)", "signs": "agree"}, "clean": {"rev-vdW-DF2": -0.69, "r²SCAN+rVV10": -0.77, "optB88-vdW": -0.65, "RPBE": -0.46}}, "rise_of_the_top_from_the_clean_face_eV": {"rev-vdW-DF2": -0.06, "r²SCAN+rVV10": -0.06, "optB88-vdW": -0.03, "RPBE": 0.31, "range": "0.37 eV, 322% of their mean size (0.03 eV without RPBE)", "signs": "differ, but only by RPBE's"}, "rates": {"about": "By transition-state theory, at kT/h over the highest in free energy of the top and the two sides, with no tunnelling, diffusion or count of equivalent paths. Where two fragments meet, a constant is per site, and is to be multiplied by both coverages. The adsorbate's atoms vibrate harmonically on a rigid slab, with imaginary modes and those under 50 cm⁻¹ raised to that, which understates the entropy of what is loosely bound. They leave out the layer's own vibrations and the entropy of its arrangements.", "°C": [200, 300, 400], "forward": {"rev-vdW-DF2_zero_point_change_to_the_top_eV": -0.26, "rev-vdW-DF2_prefactor_over_the_top_at_300_°C_per_s": "4.1e+12", "log10_rate_constant_per_s": {"rev-vdW-DF2": [4.9, 6.3, 7.3], "r²SCAN+rVV10": [4.2, 5.7, 6.8], "optB88-vdW": [4.3, 5.8, 6.9], "RPBE": [3.7, 5.3, 6.5], "range": [1.2, 1.0, 0.8], "range_without_RPBE": [0.7, 0.6, 0.5]}}, "backward": {"rev-vdW-DF2_zero_point_change_to_the_top_eV": -0.12, "rev-vdW-DF2_prefactor_over_the_top_at_300_°C_per_s": "9.6e+12", "log10_rate_constant_per_s": {"rev-vdW-DF2": [-1.9, 0.8, 2.6], "r²SCAN+rVV10": [-2.5, 0.2, 2.2], "optB88-vdW": [-1.3, 1.3, 3.1], "RPBE": [0.4, 2.6, 4.2], "range": [2.9, 2.4, 2.0], "range_without_RPBE": [1.2, 1.1, 0.9]}}, "from_the_gas": {"about": "Of an ideal gas that is trapped at every collision, and then either leaves or takes this step, on 15 sites a nm². It assumes a free way to where the path begins, which may be a ready hole in the layer, so the real chance may be orders of magnitude lower.", "collisions_per_site_and_s_at_10_Pa": [14000.0, 13000.0, 12000.0], "log10_chance_per_collision_if_the_way_in_is_free": {"rev-vdW-DF2": [-1.5, -1.8, -2.0], "r²SCAN+rVV10": [-0.6, -1.1, -1.4], "optB88-vdW": [-2.0, -2.3, -2.4], "RPBE": [-13.3, -11.6, -10.3], "range": [12.7, 10.5, 8.9], "range_without_RPBE": [1.4, 1.2, 1.0]}}}, "in_rev-vdW-DF2": {"apart": {"CH3OH*": "O to 1 Ru", "CH3O*": "O to 3 Ru", "H*": "H to 3 Ru"}, "along_the_path": {"before": {"eV_against_the_top_on_the_structures_mesh": -0.88, "parting_O5–H6_Å": 0.98, "bonded": "O to 1 Ru"}, "top": {"eV_against_the_top_on_the_structures_mesh": 0.0, "parting_O5–H6_Å": 1.49, "bonded": "O to 1 Ru; H to 1 Ru"}, "after": {"eV_against_the_top_on_the_structures_mesh": -0.41, "parting_O5–H6_Å": 2.31, "bonded": "O to 1 Ru; H to 3 Ru"}}, "at_the_top": {"bonds_to_the_slab_Å": {"O5–Ru(s)": [2.1], "H6–Ru(s)": [1.78]}, "own_bonds_Å": {"C1–H2": 1.1, "C1–H3": 1.13, "C1–H4": 1.11, "C1–O5": 1.4}, "bader_charge_e": -0.28, "bader_charges_e": {"C1": 0.52, "H2": 0.06, "H3": -0.03, "H4": 0.01, "O5": -0.95, "H6": 0.12}, "work_function_eV": {"the_layer_alone": 6.17, "with_it": 6.03}, "wavenumbers_cm-1": "762i 94 112 214 271 296 389 607 906 1012 1094 1103 1347 1379 1406 2550 2868 2958", "to_the_nearest_spectators_Å": ["H6–C(l) 2.51", "H3–C(l) 2.90", "O5–C(l) 3.03"], "structure_Å": "C1 0.00 0.00 2.63; H2 -0.27 0.24 3.67; H3 0.20 0.99 2.11; H4 0.95 -0.58 2.60; O5 -1.05 -0.70 2.01; H6 -1.88 0.30 1.29; Ru(s) -0.94 -0.92 -0.07; Ru(s) -2.29 1.42 -0.03; C(l) -3.61 2.11 1.35; C(l) 3.01 1.66 1.86; C(l) -2.58 -3.31 1.87"}}, "doubts": ["The barrier to getting through the layer from the gas has no estimate here, and may be what limits this step."], "run_times": ["a search for a fragment's layers with the learned potential PET-MAD (104 atoms): 2,716 s on 16 vCPUs (AMD EPYC).", "anneals by molecular dynamics, and relaxations with a learned potential, and not DFT (76 atoms): 101 s on one shared H100.", "relaxations with a learned potential, and not DFT (76 atoms): 2 s on one shared H100.", "rev-vdW-DF2 relaxation of a slab in our DFT code, 4 runs (76 atoms): 64 to 133 s each on 16 vCPUs (AMD EPYC).", "rev-vdW-DF2 single point on a slab in our DFT code, with a search for lower electronic states, 3 runs (76 to 82 atoms): 46 to 942 s each on 16 vCPUs (AMD EPYC, Intel Xeon).", "a search for a fragment's poses with the learned potential PET-MAD (70 atoms): 134 s on 16 vCPUs (AMD EPYC).", "a search for a step's saddles with the learned potential PET-MAD, 2 runs (70 to 82 atoms): 313 to 1,737 s each on 16 vCPUs (AMD EPYC, Intel Xeon).", "a search for a fragment's poses among spectators with the learned potential PET-MAD (82 atoms): 514 s on 16 vCPUs (AMD EPYC).", "rev-vdW-DF2 search for a saddle and its ends in our DFT code, with the learned potential PET-MAD choosing the steps (82 atoms): 814 s on 16 vCPUs (Intel Xeon).", "r²SCAN+rVV10 single point on a slab in our DFT code, with a search for lower electronic states, 2 runs (76 to 82 atoms): 111 to 142 s each on 16 vCPUs (AMD EPYC).", "optB88-vdW single point on a slab in our DFT code, with a search for lower electronic states, 2 runs (76 to 82 atoms): 48 to 71 s each on 16 vCPUs (AMD EPYC).", "RPBE single point on a slab in our DFT code, with a search for lower electronic states, 2 runs (76 to 82 atoms): 41 to 82 s each on 16 vCPUs (AMD EPYC, Intel Xeon).", "rev-vdW-DF2 force constants of an adsorbate by finite differences in our DFT code (82 atoms): 527 s on 16 vCPUs (AMD EPYC)."]}